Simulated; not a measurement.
{"material": "Cu on GaN(10-10)", "family": "contacts to nitride semiconductors", "design": {"semiconductor": "GaN", "face": "(10-10)", "contact": "Cu"}, "name": "Cu on GaN(10-10)", "semiconductor": "GaN", "semiconductor_face": "(10-10)", "contact": "Cu", "contact_structure": "fcc", "contact_space_group": "Fm-3m", "spin": "none, so any magnetic order is left out", "terminating_element": null, "segregated_element": null, "method": "Periodic cells of alternating semiconductor and contact, each with two interfaces and its own orientation of the contact, which takes the strain. The learned potential PET-MAD chose each cell's endings and arrangement. Our DFT code then relaxed all but the semiconductor's middle in r²SCAN (PAW, 480 eV). A barrier joins r²SCAN's Fermi level to the bulk's HSE06 band edges through the electrostatic potential in that middle, with spin–orbit coupling in the valence edge. It and the interface energy are means of the cell's two interfaces. The interface energy is against the bulk semiconductor and the strained contact, whose strain energy is the learned potential's, at the chemical potentials given, which are in the middle of any range that is left free, and against the pure element for any added atoms. That with no reservoir has each cell at the potentials that favour it least, of those that the two crystals allow. A relaxation has settled once its forces are under 0.12 eV/Å and the next step promises under 0.03 eV, or once they are under 0.35 eV/Å and two steps have gained under 0.03 eV.", "check_against_measurements": {"summary": "This method failed its comparison with measurements on such contacts. Against published electron barriers of 13 contacts on GaN and AlN, it was 1.16 eV off (root mean square), though studies of n-type and p-type layers differ by more than that among themselves. Within one study, the difference between two contacts was 1.00 eV off, which is worse than the 0.42 eV of predicting none. AlGaN₂, BN, most compounds and interface energies are unchecked. That comparison came before the search was made to favour stoichiometric faces, and a rerun of most of its cases was still worse than predicting none. The calculated gaps of GaN and AlN are 3.15 and 5.61 eV, against a measured 3.43 (Liu et al., MRS Proceedings) and 6.02 (Physical Review B 82, 075208, 2010). So these values are this method's, and aren't known to be a real contact's.", "properties": {}}, "notes": ["every interface is clean and at 0 K; the search lets the outer 3 to 4 Å of each crystal mix, which for a reactive metal can take up most or all of the contact, as that may be only 11 Å thick", "the search is short and can miss the lowest arrangement, and the barriers have no image lowering or band bending", "the k-mesh is shifted to leave out the zone's centre, so states at a band's very edge aren't sampled; a negative barrier means that the Fermi level lies in the band, and its size is rough", "VASP supplied the band edges' small steps from the k-mesh to the true extrema, and the spin–orbit shift", "in choosing the cells, any more or less N than a stoichiometric face has was priced at whichever end of the semiconductor's range of chemical potentials favours it least"], "electron_barrier_eV": 1.29, "hole_barrier_eV": 1.87, "hse06_band_gap_eV": 3.15, "interface_energy_J_per_m2": 1.94, "interface_energy_with_no_reservoir_J_per_m2": 1.94, "values_are": "means over the cells", "cells_without_a_result": 0, "barrier_standard_error_eV": 0.16, "barrier_standard_error_is": "from the 0.27 eV by which such a contact's cells usually scatter", "chemical_potentials_against_the_elements_eV": {"Ga": -0.65, "N": -0.65, "Cu": 0.0}, "cells": [{"contact_face": "(111)", "contact_strains_percent": [2.7, -2.9], "area_angstrom2": 66.2, "formula": "Cu84Ga64N64", "electron_barrier_eV": 1.31, "hole_barrier_eV": 1.85, "interface_energy_J_per_m2": 1.92, "k_mesh": [6, 2, 1], "largest_force_eV_per_angstrom": 0.066, "relaxation_settled": true, "thickest_mixed_layer_angstrom": 0.0, "contact_atoms": 84, "contact_atoms_over_3.6_angstrom_from_the_semiconductors": 60, "structure_from_the_learned_potential": {"lattice_angstrom": [[0.0, 5.194, 0.0], [-12.754, 0.0, 0.0], [-3.883, 0.0, 36.807]], "species": ["Cu", "Cu", "Cu", "Cu", "Cu", "Cu", "Cu", "Cu", "Cu", "Cu", "Cu", "Cu", "Cu", "Cu", "Cu", "Cu", "Cu", "Cu", "Cu", "Cu", "Cu", "Cu", "Cu", "Cu", "N", "N", "N", "N", "Ga", "Ga", "Ga", "Ga", "Ga", "Ga", "Ga", "Ga", "N", "N", "N", "N", "N", "N", "N", "Ga", "N", "Ga", "Ga", "Ga", "N", "N", "N", "N", "Ga", "Ga", "Ga", "Ga", "Ga", "N", "Ga", "N", "Ga", "N", "Ga", "N", "Ga", "N", "Ga", "N", "Ga", "N", "Ga", "N", "Ga", "N", "Ga", "N", "Ga", "N", "Ga", "N", "Ga", "N", "Ga", "N", "Ga", "N", "Ga", "N", "Ga", "N", "Ga", "N", "Ga", "N", "Ga", "N", "Ga", "N", "Ga", "N", "Ga", "N", "Ga", "N", "Ga", "N", "Ga", "N", "Ga", "N", "Ga", "N", "Ga", "N", "Ga", "N", "Ga", "N", "Ga", "N", "Ga", "Ga", "Ga", "Ga", "N", "N", "N", "N", "Ga", "Ga", "Ga", "N", "Ga", "N", "N", "N", "N", "N", "N", "N", "Ga", "Ga", "Ga", "Ga", "Ga", "Ga", "Ga", "Ga", "N", "N", "N", "N", "Cu", "Cu", "Cu", "Cu", "Cu", "Cu", "Cu", "Cu", "Cu", "Cu", "Cu", "Cu", "Cu", "Cu", "Cu", "Cu", "Cu", "Cu", "Cu", "Cu", "Cu", "Cu", "Cu", "Cu", "Cu", "Cu", "Cu", "Cu", "Cu", "Cu", "Cu", "Cu", "Cu", "Cu", "Cu", "Cu", "Cu", "Cu", "Cu", "Cu", "Cu", "Cu", "Cu", "Cu", "Cu", "Cu", "Cu", "Cu", "Cu", "Cu", "Cu", "Cu", "Cu", "Cu", "Cu", "Cu", "Cu", "Cu", "Cu", "Cu"], "cartesian_positions_angstrom": [[-8.946, 4.967, -14.311], [-2.554, 1.101, -14.308], [-0.458, 4.942, -14.292], [-6.81, 1.138, -14.29], [-11.046, 3.653, -14.284], [-11.065, 1.129, -14.271], [-4.704, 4.952, -14.269], [-4.666, 2.399, -14.269], [-2.558, 3.667, -14.263], [-6.783, 3.63, -14.244], [-8.926, 2.384, -14.23], [-0.406, 2.42, -14.209], [-7.418, 5.018, -12.381], [-11.732, 5.001, -12.374], [-3.195, 5.045, -12.279], [-1.051, 1.067, -12.273], [-5.342, 1.083, -12.27], [-9.576, 1.007, -12.213], [-9.572, 3.717, -12.204], [-3.191, 2.331, -12.208], [-5.266, 3.641, -12.097], [-1.129, 3.642, -12.092], [-11.624, 2.394, -12.012], [-7.521, 2.394, -12.007], [-11.162, 3.211, -10.152], [-7.97, 3.212, -10.15], [-4.797, 3.262, -10.118], [-1.583, 3.263, -10.113], [-4.78, 5.196, -10.056], [-1.6, 5.197, -10.056], [-11.153, 5.162, -10.055], [-7.978, 5.164, -10.056], [-3.19, 2.624, -9.24], [-9.565, 2.584, -9.232], [-0.004, 2.598, -9.218], [-6.373, 2.6, -9.217], [-3.19, 0.668, -9.174], [-12.747, 0.646, -9.174], [-9.566, 0.63, -9.173], [-6.384, 0.646, -9.174], [-9.566, 3.225, -7.375], [-3.19, 3.238, -7.373], [-12.752, 3.231, -7.364], [-3.189, 5.191, -7.33], [-6.38, 3.232, -7.363], [-0.002, 5.183, -7.327], [-6.376, 5.184, -7.326], [-9.566, 5.177, -7.321], [-1.595, 0.642, -6.432], [-4.784, 0.642, -6.431], [-7.972, 0.637, -6.431], [-11.16, 0.637, -6.431], [-1.596, 2.6, -6.444], [-4.781, 2.6, -6.444], [-11.159, 2.594, -6.442], [-7.972, 2.594, -6.442], [-4.782, -0.0, -4.591], [-4.783, 3.238, -4.603], [-1.594, -0.001, -4.591], [-1.595, 3.237, -4.604], [-11.16, -0.002, -4.589], [-11.159, 3.236, -4.604], [-7.971, -0.002, -4.589], [-7.972, 3.236, -4.604], [-6.377, 2.599, -3.682], [-6.377, 0.642, -3.682], [-3.188, 2.599, -3.682], [-3.188, 0.642, -3.682], [0.0, 2.599, -3.682], [0.0, 0.642, -3.682], [-9.565, 2.599, -3.682], [-9.565, 0.642, -3.682], [-3.188, 0.002, -1.841], [-3.188, 3.239, -1.841], [0.0, 0.002, -1.841], [0.0, 3.239, -1.841], [-9.565, 0.002, -1.841], [-9.565, 3.239, -1.841], [-6.377, 0.002, -1.841], [-6.377, 3.239, -1.841], [-4.783, 2.599, -0.92], [-4.783, 0.642, -0.92], [-1.594, 2.599, -0.92], [-1.594, 0.642, -0.92], [-11.16, 2.599, -0.92], [-11.16, 0.642, -0.92], [-7.971, 2.599, -0.92], [-7.971, 0.642, -0.92], [-1.594, 0.002, 0.92], [-1.594, 3.239, 0.92], [-11.16, 0.002, 0.92], [-11.16, 3.239, 0.92], [-7.971, 0.002, 0.92], [-7.971, 3.239, 0.92], [-4.783, 0.002, 0.92], [-4.783, 3.239, 0.92], [-3.188, 2.599, 1.841], [-3.188, 0.642, 1.841], [0.0, 2.599, 1.841], [0.0, 0.642, 1.841], [-9.565, 2.599, 1.841], [-9.565, 0.642, 1.841], [-6.377, 2.599, 1.841], [-6.377, 0.642, 1.841], [0.0, 0.002, 3.682], [0.0, 3.239, 3.682], [-9.565, 0.002, 3.682], [-9.565, 3.239, 3.682], [-6.377, 0.002, 3.682], [-6.377, 3.239, 3.682], [-3.188, 0.002, 3.682], [-3.188, 3.239, 3.682], [-1.594, 2.599, 4.592], [-1.595, 0.642, 4.603], [-11.159, 2.597, 4.59], [-11.159, 0.641, 4.603], [-7.97, 2.597, 4.59], [-7.972, 0.641, 4.603], [-4.782, 2.599, 4.591], [-4.783, 0.642, 4.603], [-7.972, 5.197, 6.442], [-11.158, 5.197, 6.442], [-4.78, 5.203, 6.443], [-1.596, 5.203, 6.444], [-4.782, 3.246, 6.43], [-1.593, 3.246, 6.431], [-11.159, 3.24, 6.43], [-7.972, 3.24, 6.431], [-9.565, 2.588, 7.322], [-6.374, 2.595, 7.325], [-0.0, 2.595, 7.327], [-12.75, 0.643, 7.362], [-3.187, 2.603, 7.33], [-6.38, 0.643, 7.362], [-3.189, 0.65, 7.372], [-9.566, 0.636, 7.376], [-6.383, 3.256, 9.171], [-12.746, 3.256, 9.174], [-3.188, 3.279, 9.173], [-9.566, 3.239, 9.174], [-0.003, 5.209, 9.216], [-6.372, 5.207, 9.216], [-9.567, 5.192, 9.232], [-3.188, 5.234, 9.24], [-7.976, 2.578, 10.049], [-1.598, 2.614, 10.054], [-4.778, 2.615, 10.055], [-11.154, 2.58, 10.06], [-1.58, 0.681, 10.109], [-4.796, 0.68, 10.115], [-7.969, 0.626, 10.149], [-11.161, 0.626, 10.157], [-11.671, 4.987, 12.008], [-7.563, 4.99, 12.007], [-5.306, 1.044, 12.087], [-1.171, 1.037, 12.093], [-3.254, 4.924, 12.212], [-9.629, 1.114, 12.199], [-9.614, 3.604, 12.213], [-5.393, 3.656, 12.27], [-1.1, 3.683, 12.278], [-3.241, 2.445, 12.281], [-11.779, 2.425, 12.374], [-7.464, 2.393, 12.377], [-6.033, 5.017, 14.204], [-10.269, 4.978, 14.231], [-12.41, 1.033, 14.239], [-1.775, 4.998, 14.269], [-3.884, 1.071, 14.264], [-8.129, 3.725, 14.267], [-1.737, 2.353, 14.27], [-8.153, 1.052, 14.282], [-12.385, 3.734, 14.292], [-5.984, 2.344, 14.293], [-3.888, 3.695, 14.309], [-10.249, 2.369, 14.309], [-2.397, 1.086, 16.348], [-2.388, 3.677, 16.333], [-4.515, 2.379, 16.343], [-6.651, 1.078, 16.343], [-4.528, 4.986, 16.338], [-6.637, 3.687, 16.311], [-8.763, 2.388, 16.336], [-10.903, 1.073, 16.332], [-8.778, 4.976, 16.345], [-10.894, 3.686, 16.333], [-0.259, 2.381, 16.32], [-0.277, 4.982, 16.356], [-3.038, 2.381, 18.411], [-3.04, 4.981, 18.406], [-5.164, 3.682, 18.4], [-7.287, 2.384, 18.402], [-5.163, 1.084, 18.409], [-7.288, 4.977, 18.399], [-9.416, 3.684, 18.406], [-11.54, 2.381, 18.396], [-9.414, 1.082, 18.4], [-11.54, 4.978, 18.413], [-0.912, 3.679, 18.407], [-0.91, 1.088, 18.402], [-3.676, 3.677, 20.464], [-3.689, 1.09, 20.497], [-5.811, 4.977, 20.468], [-7.929, 3.683, 20.462], [-5.798, 2.389, 20.47], [-7.937, 1.081, 20.475], [-10.066, 4.98, 20.489], [-12.176, 3.671, 20.475], [-10.048, 2.385, 20.451], [-12.186, 1.09, 20.476], [-1.562, 4.986, 20.47], [-1.548, 2.381, 20.463]]}, "structure_relaxed_in_r2scan": {"lattice_angstrom": [[0.0, 5.194, 0.0], [-12.754, 0.0, 0.0], [-3.849, 0.001, 36.83]], "species": ["Cu", "Cu", "Cu", "Cu", "Cu", "Cu", "Cu", "Cu", "Cu", "Cu", "Cu", "Cu", "Cu", "Cu", "Cu", "Cu", "Cu", "Cu", "Cu", "Cu", "Cu", "Cu", "Cu", "Cu", "N", "N", "N", "N", "Ga", "Ga", "Ga", "Ga", "Ga", "Ga", "Ga", "Ga", "N", "N", "N", "N", "N", "N", "N", "Ga", "N", "Ga", "Ga", "Ga", "N", "N", "N", "N", "Ga", "Ga", "Ga", "Ga", "Ga", "N", "Ga", "N", "Ga", "N", "Ga", "N", "Ga", "N", "Ga", "N", "Ga", "N", "Ga", "N", "Ga", "N", "Ga", "N", "Ga", "N", "Ga", "N", "Ga", "N", "Ga", "N", "Ga", "N", "Ga", "N", "Ga", "N", "Ga", "N", "Ga", "N", "Ga", "N", "Ga", "N", "Ga", "N", "Ga", "N", "Ga", "N", "Ga", "N", "Ga", "N", "Ga", "N", "Ga", "N", "Ga", "N", "Ga", "N", "Ga", "N", "Ga", "N", "Ga", "Ga", "Ga", "Ga", "N", "N", "N", "N", "Ga", "Ga", "Ga", "N", "Ga", "N", "N", "N", "N", "N", "N", "N", "Ga", "Ga", "Ga", "Ga", "Ga", "Ga", "Ga", "Ga", "N", "N", "N", "N", "Cu", "Cu", "Cu", "Cu", "Cu", "Cu", "Cu", "Cu", "Cu", "Cu", "Cu", "Cu", "Cu", "Cu", "Cu", "Cu", "Cu", "Cu", "Cu", "Cu", "Cu", "Cu", "Cu", "Cu", "Cu", "Cu", "Cu", "Cu", "Cu", "Cu", "Cu", "Cu", "Cu", "Cu", "Cu", "Cu", "Cu", "Cu", "Cu", "Cu", "Cu", "Cu", "Cu", "Cu", "Cu", "Cu", "Cu", "Cu", "Cu", "Cu", "Cu", "Cu", "Cu", "Cu", "Cu", "Cu", "Cu", "Cu", "Cu", "Cu"], "cartesian_positions_angstrom": [[-8.933, 4.969, -14.326], [-2.54, 1.094, -14.33], [-0.446, 4.941, -14.297], [-6.802, 1.136, -14.298], [-11.038, 3.654, -14.292], [-11.058, 1.127, -14.277], [-4.697, 4.953, -14.274], [-4.663, 2.394, -14.284], [-2.553, 3.675, -14.28], [-6.783, 3.632, -14.244], [-8.921, 2.38, -14.246], [-0.404, 2.416, -14.209], [-7.4, 5.02, -12.382], [-11.711, 4.995, -12.382], [-3.179, 5.043, -12.284], [-1.039, 1.061, -12.275], [-5.318, 1.087, -12.279], [-9.558, 1.007, -12.219], [-9.544, 3.711, -12.238], [-3.162, 2.334, -12.258], [-5.237, 3.63, -12.092], [-1.11, 3.63, -12.077], [-11.6, 2.392, -11.996], [-7.5, 2.394, -11.987], [-11.163, 3.219, -10.136], [-7.973, 3.216, -10.133], [-4.802, 3.28, -10.098], [-1.582, 3.284, -10.096], [-4.785, 5.212, -10.075], [-1.602, 5.217, -10.072], [-11.157, 5.173, -10.07], [-7.982, 5.17, -10.074], [-3.192, 2.634, -9.245], [-9.568, 2.588, -9.228], [-0.005, 2.607, -9.214], [-6.377, 2.604, -9.214], [-3.194, 0.678, -9.169], [-12.751, 0.656, -9.165], [-9.569, 0.635, -9.167], [-6.388, 0.652, -9.166], [-9.567, 3.228, -7.367], [-3.19, 3.242, -7.37], [-12.752, 3.237, -7.355], [-3.191, 5.193, -7.335], [-6.381, 3.235, -7.355], [-0.004, 5.187, -7.33], [-6.377, 5.186, -7.331], [-9.567, 5.178, -7.325], [-1.597, 0.644, -6.429], [-4.784, 0.643, -6.429], [-7.973, 0.637, -6.428], [-11.16, 0.638, -6.428], [-1.599, 2.6, -6.446], [-4.781, 2.6, -6.445], [-11.16, 2.593, -6.442], [-7.973, 2.593, -6.442], [-4.782, -0.001, -4.591], [-4.782, 3.238, -4.602], [-1.595, -0.001, -4.591], [-1.595, 3.238, -4.602], [-11.16, -0.003, -4.589], [-11.159, 3.237, -4.601], [-7.971, -0.003, -4.589], [-7.972, 3.237, -4.601], [-6.377, 2.599, -3.682], [-6.377, 0.642, -3.682], [-3.188, 2.599, -3.682], [-3.188, 0.642, -3.682], [0.0, 2.599, -3.682], [0.0, 0.642, -3.682], [-9.565, 2.599, -3.682], [-9.565, 0.642, -3.682], [-3.188, 0.002, -1.841], [-3.188, 3.239, -1.841], [0.0, 0.002, -1.841], [0.0, 3.239, -1.841], [-9.565, 0.002, -1.841], [-9.565, 3.239, -1.841], [-6.377, 0.002, -1.841], [-6.377, 3.239, -1.841], [-4.783, 2.599, -0.92], [-4.783, 0.642, -0.92], [-1.594, 2.599, -0.92], [-1.594, 0.642, -0.92], [-11.16, 2.599, -0.92], [-11.16, 0.642, -0.92], [-7.971, 2.599, -0.92], [-7.971, 0.642, -0.92], [-1.594, 0.002, 0.92], [-1.594, 3.239, 0.92], [-11.16, 0.002, 0.92], [-11.16, 3.239, 0.92], [-7.971, 0.002, 0.92], [-7.971, 3.239, 0.92], [-4.783, 0.002, 0.92], [-4.783, 3.239, 0.92], [-3.188, 2.599, 1.841], [-3.188, 0.642, 1.841], [0.0, 2.599, 1.841], [0.0, 0.642, 1.841], [-9.565, 2.599, 1.841], [-9.565, 0.642, 1.841], [-6.377, 2.599, 1.841], [-6.377, 0.642, 1.841], [0.0, 0.002, 3.682], [0.0, 3.239, 3.682], [-9.565, 0.002, 3.682], [-9.565, 3.239, 3.682], [-6.377, 0.002, 3.682], [-6.377, 3.239, 3.682], [-3.188, 0.002, 3.682], [-3.188, 3.239, 3.682], [-1.594, 2.597, 4.592], [-1.595, 0.642, 4.601], [-11.16, 2.595, 4.589], [-11.159, 0.641, 4.6], [-7.971, 2.596, 4.59], [-7.972, 0.641, 4.6], [-4.782, 2.597, 4.591], [-4.782, 0.642, 4.6], [-7.972, 5.193, 6.441], [-11.158, 5.192, 6.44], [-4.779, 5.2, 6.444], [-1.597, 5.199, 6.445], [-4.78, 3.244, 6.428], [-1.594, 3.243, 6.429], [-11.158, 3.237, 6.427], [-7.972, 3.238, 6.428], [-9.566, 2.584, 7.324], [-6.373, 2.593, 7.328], [-0.0, 2.592, 7.331], [-12.75, 0.642, 7.354], [-3.187, 2.599, 7.334], [-6.379, 0.643, 7.353], [-3.189, 0.648, 7.369], [-9.566, 0.634, 7.366], [-6.381, 3.256, 9.162], [-12.743, 3.254, 9.166], [-3.186, 3.28, 9.168], [-9.565, 3.236, 9.165], [-0.002, 5.207, 9.214], [-6.374, 5.207, 9.213], [-9.567, 5.189, 9.227], [-3.188, 5.235, 9.244], [-7.975, 2.58, 10.063], [-1.594, 2.621, 10.072], [-4.777, 2.624, 10.073], [-11.15, 2.579, 10.078], [-1.578, 0.69, 10.091], [-4.799, 0.689, 10.1], [-7.97, 0.626, 10.128], [-11.16, 0.624, 10.139], [-11.694, 4.99, 11.987], [-7.592, 4.992, 11.991], [-5.331, 1.039, 12.074], [-1.203, 1.032, 12.089], [-3.291, 4.934, 12.253], [-9.664, 1.114, 12.233], [-9.64, 3.606, 12.217], [-5.409, 3.653, 12.268], [-1.129, 3.692, 12.28], [-3.261, 2.448, 12.282], [-11.804, 2.43, 12.375], [-7.492, 2.394, 12.383], [-6.045, 5.015, 14.202], [-10.283, 4.977, 14.244], [-12.419, 1.038, 14.238], [-1.79, 4.995, 14.28], [-3.897, 1.082, 14.278], [-8.146, 3.726, 14.272], [-1.752, 2.358, 14.271], [-8.169, 1.057, 14.288], [-12.402, 3.735, 14.296], [-6.005, 2.345, 14.296], [-3.911, 3.691, 14.326], [-10.272, 2.375, 14.321], [-2.399, 1.09, 16.355], [-2.392, 3.676, 16.343], [-4.524, 2.381, 16.355], [-6.659, 1.08, 16.345], [-4.534, 4.989, 16.345], [-6.639, 3.688, 16.317], [-8.766, 2.394, 16.344], [-10.909, 1.076, 16.339], [-8.781, 4.976, 16.352], [-10.901, 3.688, 16.344], [-0.262, 2.383, 16.328], [-0.285, 4.983, 16.358], [-3.03, 2.381, 18.424], [-3.028, 4.983, 18.409], [-5.151, 3.684, 18.414], [-7.278, 2.386, 18.417], [-5.155, 1.086, 18.411], [-7.276, 4.977, 18.402], [-9.408, 3.687, 18.419], [-11.528, 2.383, 18.412], [-9.402, 1.084, 18.401], [-11.532, 4.981, 18.413], [-0.903, 3.681, 18.424], [-0.898, 1.09, 18.408], [-3.646, 3.678, 20.48], [-3.666, 1.09, 20.508], [-5.781, 4.977, 20.471], [-7.905, 3.686, 20.472], [-5.77, 2.392, 20.48], [-7.912, 1.078, 20.483], [-10.042, 4.981, 20.498], [-12.148, 3.672, 20.486], [-10.02, 2.385, 20.466], [-12.157, 1.091, 20.483], [-1.538, 4.99, 20.482], [-1.524, 2.38, 20.475]]}}, {"contact_face": "(100)", "contact_strains_percent": [2.7, 0.9], "area_angstrom2": 66.2, "formula": "Cu80Ga64N64", "electron_barrier_eV": 1.27, "hole_barrier_eV": 1.88, "interface_energy_J_per_m2": 1.93, "k_mesh": [6, 2, 1], "largest_force_eV_per_angstrom": 0.063, "relaxation_settled": true, "thickest_mixed_layer_angstrom": 0.0, "contact_atoms": 80, "contact_atoms_over_3.6_angstrom_from_the_semiconductors": 60, "structure_from_the_learned_potential": {"lattice_angstrom": [[0.0, 5.194, 0.0], [-12.754, 0.0, 0.0], [-6.34, 1.305, 36.468]], "species": ["Cu", "Cu", "Cu", "Cu", "Cu", "Cu", "Cu", "Cu", "Cu", "Cu", "Cu", "Cu", "Cu", "Cu", "Cu", "Cu", "Cu", "Cu", "Cu", "Cu", "N", "Ga", "N", "N", "Ga", "Ga", "N", "Ga", "Ga", "Ga", "N", "N", "Ga", "Ga", "N", "N", "N", "N", "Ga", "Ga", "Ga", "Ga", "N", "N", "N", "N", "N", "N", "Ga", "Ga", "Ga", "Ga", "Ga", "N", "Ga", "N", "Ga", "N", "Ga", "N", "Ga", "N", "Ga", "N", "Ga", "N", "Ga", "N", "Ga", "N", "Ga", "N", "Ga", "N", "Ga", "N", "Ga", "N", "Ga", "N", "Ga", "N", "Ga", "N", "Ga", "N", "Ga", "N", "Ga", "N", "Ga", "N", "Ga", "N", "Ga", "N", "Ga", "N", "Ga", "N", "Ga", "N", "Ga", "N", "Ga", "N", "Ga", "N", "Ga", "N", "Ga", "N", "Ga", "N", "Ga", "N", "Ga", "Ga", "Ga", "Ga", "N", "N", "N", "N", "N", "N", "Ga", "Ga", "Ga", "Ga", "N", "N", "N", "N", "Ga", "Ga", "N", "N", "Ga", "Ga", "Ga", "N", "Ga", "Ga", "N", "N", "Ga", "N", "Cu", "Cu", "Cu", "Cu", "Cu", "Cu", "Cu", "Cu", "Cu", "Cu", "Cu", "Cu", "Cu", "Cu", "Cu", "Cu", "Cu", "Cu", "Cu", "Cu", "Cu", "Cu", "Cu", "Cu", "Cu", "Cu", "Cu", "Cu", "Cu", "Cu", "Cu", "Cu", "Cu", "Cu", "Cu", "Cu", "Cu", "Cu", "Cu", "Cu", "Cu", "Cu", "Cu", "Cu", "Cu", "Cu", "Cu", "Cu", "Cu", "Cu", "Cu", "Cu", "Cu", "Cu", "Cu", "Cu", "Cu", "Cu", "Cu", "Cu"], "cartesian_positions_angstrom": [[-9.893, 2.072, -13.899], [-12.472, 2.076, -13.899], [-7.332, 2.027, -13.875], [-2.28, 2.032, -13.876], [-12.466, 4.524, -13.875], [-9.901, 4.522, -13.874], [-4.806, 1.992, -13.858], [-2.269, 4.538, -13.856], [-7.342, 4.538, -13.855], [-4.806, 4.56, -13.841], [-11.184, 0.725, -12.333], [-0.951, 0.711, -12.286], [-8.662, 0.705, -12.282], [-3.496, 0.678, -12.176], [-6.11, 0.678, -12.17], [-6.03, 3.25, -12.027], [-3.592, 3.245, -12.024], [-8.532, 3.252, -12.024], [-1.083, 3.259, -12.025], [-11.181, 3.269, -12.022], [-4.784, 3.249, -10.179], [-4.785, 5.173, -10.099], [-7.98, 3.247, -10.089], [-1.586, 3.246, -10.082], [-7.956, 5.163, -10.053], [-1.612, 5.161, -10.046], [-11.16, 3.244, -10.044], [-11.16, 5.154, -10.015], [-6.373, 2.596, -9.238], [-3.193, 2.596, -9.236], [-6.365, 0.648, -9.192], [-3.206, 0.648, -9.191], [-9.564, 2.596, -9.201], [-0.001, 2.596, -9.199], [-9.556, 0.647, -9.181], [-0.011, 0.647, -9.18], [-6.371, 3.23, -7.377], [-3.196, 3.229, -7.376], [-6.371, 5.182, -7.333], [-3.196, 5.181, -7.332], [-9.56, 5.18, -7.322], [-0.005, 5.179, -7.321], [-9.562, 3.23, -7.344], [-0.003, 3.229, -7.342], [-7.964, 0.638, -6.434], [-1.603, 0.638, -6.434], [-11.16, 0.637, -6.432], [-4.784, 0.639, -6.432], [-4.783, 2.595, -6.445], [-1.601, 2.595, -6.441], [-7.964, 2.595, -6.441], [-11.159, 2.594, -6.432], [-4.782, -0.002, -4.588], [-4.783, 3.237, -4.604], [-1.595, -0.002, -4.588], [-1.597, 3.237, -4.601], [-11.159, -0.002, -4.587], [-11.16, 3.238, -4.595], [-7.97, -0.002, -4.588], [-7.969, 3.237, -4.602], [-6.377, 2.599, -3.682], [-6.377, 0.642, -3.682], [-3.188, 2.599, -3.682], [-3.188, 0.642, -3.682], [0.0, 2.599, -3.682], [0.0, 0.642, -3.682], [-9.565, 2.599, -3.682], [-9.565, 0.642, -3.682], [-3.188, 0.002, -1.841], [-3.188, 3.239, -1.841], [0.0, 0.002, -1.841], [0.0, 3.239, -1.841], [-9.565, 0.002, -1.841], [-9.565, 3.239, -1.841], [-6.377, 0.002, -1.841], [-6.377, 3.239, -1.841], [-4.783, 2.599, -0.92], [-4.783, 0.642, -0.92], [-1.594, 2.599, -0.92], [-1.594, 0.642, -0.92], [-11.16, 2.599, -0.92], [-11.16, 0.642, -0.92], [-7.971, 2.599, -0.92], [-7.971, 0.642, -0.92], [-1.594, 0.002, 0.92], [-1.594, 3.239, 0.92], [-11.16, 0.002, 0.92], [-11.16, 3.239, 0.92], [-7.971, 0.002, 0.92], [-7.971, 3.239, 0.92], [-4.783, 0.002, 0.92], [-4.783, 3.239, 0.92], [-3.188, 2.599, 1.841], [-3.188, 0.642, 1.841], [0.0, 2.599, 1.841], [0.0, 0.642, 1.841], [-9.565, 2.599, 1.841], [-9.565, 0.642, 1.841], [-6.377, 2.599, 1.841], [-6.377, 0.642, 1.841], [0.0, 0.002, 3.682], [0.0, 3.239, 3.682], [-9.565, 0.002, 3.682], [-9.565, 3.239, 3.682], [-6.377, 0.002, 3.682], [-6.377, 3.239, 3.682], [-3.188, 0.002, 3.682], [-3.188, 3.239, 3.682], [-1.595, 2.598, 4.589], [-1.598, 0.642, 4.601], [-11.159, 2.597, 4.588], [-11.16, 0.643, 4.594], [-7.97, 2.598, 4.589], [-7.969, 0.642, 4.6], [-4.782, 2.598, 4.588], [-4.783, 0.642, 4.604], [-11.16, 5.199, 6.432], [-7.964, 5.2, 6.441], [-1.601, 5.2, 6.442], [-4.782, 5.199, 6.445], [-4.782, 3.244, 6.431], [-7.962, 3.243, 6.434], [-11.159, 3.242, 6.432], [-1.602, 3.243, 6.434], [-9.563, 0.643, 7.342], [-0.003, 0.643, 7.344], [-9.559, 2.593, 7.322], [-0.004, 2.594, 7.323], [-6.369, 2.595, 7.333], [-3.194, 2.595, 7.333], [-6.37, 0.642, 7.376], [-3.195, 0.642, 7.378], [-9.555, 3.259, 9.18], [-0.009, 3.259, 9.182], [-9.564, 5.208, 9.199], [-0.0, 5.208, 9.201], [-6.361, 3.26, 9.191], [-3.202, 3.26, 9.192], [-6.372, 5.207, 9.236], [-3.192, 5.207, 9.239], [-11.158, 2.574, 10.017], [-11.158, 0.664, 10.045], [-7.953, 2.582, 10.05], [-1.61, 2.582, 10.051], [-7.98, 0.665, 10.083], [-1.585, 0.666, 10.088], [-4.781, 2.593, 10.101], [-4.784, 0.667, 10.181], [-11.15, 0.675, 12.021], [-8.493, 0.666, 12.022], [-1.042, 0.665, 12.024], [-5.981, 0.658, 12.023], [-3.544, 0.66, 12.028], [-3.463, 3.283, 12.173], [-6.078, 3.285, 12.176], [-0.913, 3.31, 12.284], [-8.626, 3.313, 12.286], [-11.147, 3.325, 12.336], [-4.768, 1.971, 13.842], [-7.305, 1.947, 13.856], [-2.232, 1.948, 13.856], [-4.767, 4.598, 13.858], [-12.428, 1.929, 13.876], [-9.863, 1.93, 13.875], [-7.294, 4.637, 13.874], [-2.241, 4.634, 13.875], [-9.856, 4.678, 13.898], [-12.435, 4.677, 13.898], [-8.575, 0.708, 15.654], [-6.029, 0.703, 15.634], [-3.506, 0.702, 15.634], [-0.961, 0.708, 15.654], [-11.145, 0.71, 15.664], [-8.586, 3.297, 15.592], [-6.04, 3.291, 15.606], [-3.498, 3.29, 15.607], [-0.951, 3.296, 15.594], [-11.145, 3.3, 15.589], [-7.314, 4.589, 17.366], [-4.768, 4.59, 17.372], [-2.223, 4.589, 17.366], [-12.424, 4.586, 17.36], [-9.866, 4.587, 17.359], [-7.314, 2.009, 17.369], [-4.768, 2.006, 17.374], [-2.222, 2.008, 17.369], [-12.424, 2.013, 17.361], [-9.866, 2.013, 17.361], [-6.047, 3.292, 19.113], [-3.489, 3.292, 19.114], [-0.937, 3.292, 19.108], [-11.145, 3.293, 19.102], [-8.599, 3.293, 19.108], [-6.048, 0.713, 19.102], [-3.489, 0.712, 19.102], [-0.936, 0.706, 19.095], [-11.145, 0.704, 19.089], [-8.601, 0.708, 19.095], [-4.768, 2.0, 20.876], [-2.209, 1.995, 20.874], [-12.417, 1.988, 20.861], [-9.875, 1.989, 20.861], [-7.328, 1.997, 20.873], [-4.768, 4.61, 20.805], [-2.198, 4.606, 20.817], [-12.406, 4.598, 20.838], [-9.884, 4.599, 20.836], [-7.338, 4.607, 20.815]]}, "structure_relaxed_in_r2scan": {"lattice_angstrom": [[0.0, 5.194, 0.0], [-12.754, 0.0, 0.0], [-6.34, 1.337, 36.483]], "species": ["Cu", "Cu", "Cu", "Cu", "Cu", "Cu", "Cu", "Cu", "Cu", "Cu", "Cu", "Cu", "Cu", "Cu", "Cu", "Cu", "Cu", "Cu", "Cu", "Cu", "N", "Ga", "N", "N", "Ga", "Ga", "N", "Ga", "Ga", "Ga", "N", "N", "Ga", "Ga", "N", "N", "N", "N", "Ga", "Ga", "Ga", "Ga", "N", "N", "N", "N", "N", "N", "Ga", "Ga", "Ga", "Ga", "Ga", "N", "Ga", "N", "Ga", "N", "Ga", "N", "Ga", "N", "Ga", "N", "Ga", "N", "Ga", "N", "Ga", "N", "Ga", "N", "Ga", "N", "Ga", "N", "Ga", "N", "Ga", "N", "Ga", "N", "Ga", "N", "Ga", "N", "Ga", "N", "Ga", "N", "Ga", "N", "Ga", "N", "Ga", "N", "Ga", "N", "Ga", "N", "Ga", "N", "Ga", "N", "Ga", "N", "Ga", "N", "Ga", "N", "Ga", "N", "Ga", "N", "Ga", "N", "Ga", "Ga", "Ga", "Ga", "N", "N", "N", "N", "N", "N", "Ga", "Ga", "Ga", "Ga", "N", "N", "N", "N", "Ga", "Ga", "N", "N", "Ga", "Ga", "Ga", "N", "Ga", "Ga", "N", "N", "Ga", "N", "Cu", "Cu", "Cu", "Cu", "Cu", "Cu", "Cu", "Cu", "Cu", "Cu", "Cu", "Cu", "Cu", "Cu", "Cu", "Cu", "Cu", "Cu", "Cu", "Cu", "Cu", "Cu", "Cu", "Cu", "Cu", "Cu", "Cu", "Cu", "Cu", "Cu", "Cu", "Cu", "Cu", "Cu", "Cu", "Cu", "Cu", "Cu", "Cu", "Cu", "Cu", "Cu", "Cu", "Cu", "Cu", "Cu", "Cu", "Cu", "Cu", "Cu", "Cu", "Cu", "Cu", "Cu", "Cu", "Cu", "Cu", "Cu", "Cu", "Cu"], "cartesian_positions_angstrom": [[-9.885, 2.053, -13.878], [-12.477, 2.055, -13.878], [-7.321, 2.006, -13.882], [-2.29, 2.01, -13.882], [-12.47, 4.5, -13.866], [-9.892, 4.5, -13.866], [-4.806, 1.968, -13.884], [-2.275, 4.508, -13.878], [-7.335, 4.509, -13.878], [-4.806, 4.521, -13.882], [-11.182, 0.704, -12.334], [-0.975, 0.692, -12.3], [-8.636, 0.689, -12.296], [-3.515, 0.64, -12.212], [-6.094, 0.637, -12.206], [-6.011, 3.216, -12.034], [-3.605, 3.216, -12.031], [-8.5, 3.246, -12.0], [-1.108, 3.25, -12.0], [-11.176, 3.261, -11.996], [-4.784, 3.269, -10.178], [-4.785, 5.202, -10.133], [-7.982, 3.276, -10.064], [-1.585, 3.276, -10.058], [-7.956, 5.192, -10.07], [-1.61, 5.191, -10.065], [-11.161, 3.275, -10.023], [-11.16, 5.181, -10.019], [-6.371, 2.613, -9.237], [-3.197, 2.613, -9.236], [-6.363, 0.667, -9.187], [-3.205, 0.667, -9.187], [-9.566, 2.615, -9.196], [-0.001, 2.615, -9.195], [-9.556, 0.67, -9.171], [-0.01, 0.67, -9.169], [-6.37, 3.24, -7.374], [-3.197, 3.24, -7.372], [-6.37, 5.19, -7.343], [-3.196, 5.19, -7.342], [-9.56, 5.189, -7.328], [-0.006, 5.189, -7.327], [-9.563, 3.242, -7.335], [-0.003, 3.242, -7.333], [-7.962, 0.645, -6.435], [-1.604, 0.645, -6.435], [-11.159, 0.645, -6.432], [-4.784, 0.645, -6.434], [-4.783, 2.601, -6.445], [-1.603, 2.602, -6.442], [-7.964, 2.602, -6.443], [-11.16, 2.602, -6.43], [-4.783, -0.0, -4.593], [-4.783, 3.238, -4.603], [-1.596, -0.0, -4.593], [-1.597, 3.239, -4.6], [-11.16, -0.001, -4.591], [-11.159, 3.24, -4.592], [-7.97, -0.0, -4.593], [-7.968, 3.239, -4.6], [-6.377, 2.599, -3.682], [-6.377, 0.642, -3.682], [-3.188, 2.599, -3.682], [-3.188, 0.642, -3.682], [0.0, 2.599, -3.682], [0.0, 0.642, -3.682], [-9.565, 2.599, -3.682], [-9.565, 0.642, -3.682], [-3.188, 0.002, -1.841], [-3.188, 3.239, -1.841], [0.0, 0.002, -1.841], [0.0, 3.239, -1.841], [-9.565, 0.002, -1.841], [-9.565, 3.239, -1.841], [-6.377, 0.002, -1.841], [-6.377, 3.239, -1.841], [-4.783, 2.599, -0.92], [-4.783, 0.642, -0.92], [-1.594, 2.599, -0.92], [-1.594, 0.642, -0.92], [-11.16, 2.599, -0.92], [-11.16, 0.642, -0.92], [-7.971, 2.599, -0.92], [-7.971, 0.642, -0.92], [-1.594, 0.002, 0.92], [-1.594, 3.239, 0.92], [-11.16, 0.002, 0.92], [-11.16, 3.239, 0.92], [-7.971, 0.002, 0.92], [-7.971, 3.239, 0.92], [-4.783, 0.002, 0.92], [-4.783, 3.239, 0.92], [-3.188, 2.599, 1.841], [-3.188, 0.642, 1.841], [0.0, 2.599, 1.841], [0.0, 0.642, 1.841], [-9.565, 2.599, 1.841], [-9.565, 0.642, 1.841], [-6.377, 2.599, 1.841], [-6.377, 0.642, 1.841], [0.0, 0.002, 3.682], [0.0, 3.239, 3.682], [-9.565, 0.002, 3.682], [-9.565, 3.239, 3.682], [-6.377, 0.002, 3.682], [-6.377, 3.239, 3.682], [-3.188, 0.002, 3.682], [-3.188, 3.239, 3.682], [-1.596, 2.597, 4.593], [-1.597, 0.642, 4.6], [-11.16, 2.596, 4.591], [-11.16, 0.643, 4.591], [-7.969, 2.597, 4.593], [-7.968, 0.642, 4.6], [-4.783, 2.597, 4.593], [-4.782, 0.642, 4.603], [-11.16, 5.2, 6.43], [-7.963, 5.2, 6.442], [-1.602, 5.2, 6.442], [-4.782, 5.2, 6.444], [-4.782, 3.244, 6.433], [-7.962, 3.243, 6.435], [-11.16, 3.242, 6.432], [-1.603, 3.243, 6.435], [-9.563, 0.646, 7.332], [-0.002, 0.646, 7.333], [-9.56, 2.593, 7.327], [-0.006, 2.593, 7.328], [-6.369, 2.595, 7.342], [-3.195, 2.595, 7.342], [-6.368, 0.646, 7.371], [-3.196, 0.646, 7.372], [-9.556, 3.266, 9.17], [-0.009, 3.266, 9.171], [-9.564, 5.212, 9.193], [-0.001, 5.212, 9.194], [-6.362, 3.268, 9.186], [-3.202, 3.268, 9.186], [-6.369, 5.214, 9.234], [-3.195, 5.214, 9.235], [-11.16, 2.583, 10.022], [-11.159, 0.674, 10.023], [-7.955, 2.597, 10.067], [-1.61, 2.598, 10.071], [-7.982, 0.681, 10.059], [-1.583, 0.681, 10.063], [-4.782, 2.612, 10.133], [-4.782, 0.68, 10.177], [-11.15, 0.678, 11.995], [-8.469, 0.661, 11.998], [-1.071, 0.659, 11.998], [-5.971, 0.638, 12.027], [-3.563, 0.639, 12.029], [-3.479, 3.263, 12.202], [-6.06, 3.265, 12.206], [-0.938, 3.306, 12.294], [-8.6, 3.308, 12.296], [-11.146, 3.323, 12.33], [-4.769, 1.95, 13.868], [-7.298, 1.934, 13.865], [-2.24, 1.934, 13.866], [-4.768, 4.592, 13.886], [-12.434, 1.923, 13.856], [-9.858, 1.923, 13.855], [-7.286, 4.631, 13.886], [-2.252, 4.628, 13.885], [-9.85, 4.674, 13.882], [-12.442, 4.673, 13.882], [-8.582, 0.704, 15.649], [-6.034, 0.696, 15.65], [-3.503, 0.696, 15.649], [-0.956, 0.703, 15.649], [-11.146, 0.707, 15.646], [-8.59, 3.287, 15.588], [-6.042, 3.278, 15.624], [-3.496, 3.278, 15.624], [-0.948, 3.286, 15.589], [-11.146, 3.293, 15.568], [-7.314, 4.587, 17.369], [-4.769, 4.588, 17.384], [-2.224, 4.586, 17.368], [-12.425, 4.583, 17.346], [-9.866, 4.583, 17.346], [-7.316, 2.002, 17.38], [-4.769, 1.996, 17.394], [-2.221, 2.001, 17.38], [-12.423, 2.009, 17.357], [-9.869, 2.009, 17.357], [-6.044, 3.293, 19.127], [-3.493, 3.293, 19.127], [-0.942, 3.292, 19.106], [-11.146, 3.293, 19.093], [-8.596, 3.293, 19.107], [-6.048, 0.71, 19.127], [-3.489, 0.709, 19.127], [-0.936, 0.701, 19.102], [-11.146, 0.698, 19.086], [-8.601, 0.703, 19.102], [-4.769, 2.01, 20.907], [-2.214, 2.003, 20.886], [-12.419, 1.992, 20.851], [-9.872, 1.993, 20.852], [-7.323, 2.005, 20.888], [-4.768, 4.608, 20.839], [-2.204, 4.601, 20.834], [-12.412, 4.591, 20.83], [-9.88, 4.591, 20.83], [-7.333, 4.602, 20.833]]}}, {"contact_face": "(100)", "contact_strains_percent": [2.7, -5.5], "area_angstrom2": 49.7, "formula": "Cu64Ga48N48", "electron_barrier_eV": 1.28, "hole_barrier_eV": 1.87, "interface_energy_J_per_m2": 1.96, "k_mesh": [6, 4, 1], "largest_force_eV_per_angstrom": 0.061, "relaxation_settled": true, "thickest_mixed_layer_angstrom": 0.0, "contact_atoms": 64, "contact_atoms_over_3.6_angstrom_from_the_semiconductors": 48, "structure_from_the_learned_potential": {"lattice_angstrom": [[0.0, 5.194, 0.0], [-9.565, 0.0, 0.0], [2.967, 1.315, 37.041]], "species": ["Cu", "Cu", "Cu", "Cu", "Cu", "Cu", "Cu", "Cu", "Cu", "Cu", "Cu", "Cu", "Cu", "Cu", "Cu", "Cu", "N", "N", "Ga", "Ga", "N", "Ga", "Ga", "Ga", "Ga", "N", "N", "N", "N", "Ga", "Ga", "N", "Ga", "N", "N", "N", "N", "Ga", "Ga", "Ga", "Ga", "N", "Ga", "N", "Ga", "N", "Ga", "N", "Ga", "N", "Ga", "N", "Ga", "N", "Ga", "N", "Ga", "N", "Ga", "N", "Ga", "N", "Ga", "N", "Ga", "N", "Ga", "N", "Ga", "N", "Ga", "N", "Ga", "N", "Ga", "N", "Ga", "N", "Ga", "N", "Ga", "N", "Ga", "N", "Ga", "N", "Ga", "N", "Ga", "Ga", "Ga", "N", "N", "N", "N", "Ga", "Ga", "Ga", "N", "N", "N", "N", "N", "Ga", "Ga", "Ga", "Ga", "N", "Ga", "Ga", "N", "N", "Cu", "Cu", "Cu", "Cu", "Cu", "Cu", "Cu", "Cu", "Cu", "Cu", "Cu", "Cu", "Cu", "Cu", "Cu", "Cu", "Cu", "Cu", "Cu", "Cu", "Cu", "Cu", "Cu", "Cu", "Cu", "Cu", "Cu", "Cu", "Cu", "Cu", "Cu", "Cu", "Cu", "Cu", "Cu", "Cu", "Cu", "Cu", "Cu", "Cu", "Cu", "Cu", "Cu", "Cu", "Cu", "Cu", "Cu", "Cu"], "cartesian_positions_angstrom": [[-6.82, 2.014, -13.987], [-9.226, 2.024, -13.989], [-9.224, 4.473, -13.974], [-4.431, 1.965, -13.966], [-2.055, 1.978, -13.969], [-6.826, 4.468, -13.973], [-2.051, 4.504, -13.957], [-4.434, 4.5, -13.955], [-8.026, 0.668, -12.352], [-0.831, 0.656, -12.291], [-5.654, 0.639, -12.276], [-3.238, 0.639, -12.178], [-3.245, 3.227, -12.078], [-0.892, 3.209, -12.046], [-5.591, 3.189, -12.044], [-8.02, 3.212, -12.034], [-4.787, 3.251, -10.14], [-1.59, 3.251, -10.123], [-4.773, 5.174, -10.074], [-1.608, 5.171, -10.065], [-7.972, 3.253, -10.052], [-7.971, 5.164, -10.023], [-3.19, 2.599, -9.239], [-6.37, 2.599, -9.214], [-0.006, 2.598, -9.21], [-6.366, 0.651, -9.182], [-3.192, 0.652, -9.183], [-0.011, 0.651, -9.182], [-3.19, 3.23, -7.377], [-3.19, 5.182, -7.33], [-6.372, 5.182, -7.328], [-6.371, 3.231, -7.357], [-0.005, 5.182, -7.328], [-0.006, 3.232, -7.354], [-7.971, 0.638, -6.437], [-1.598, 0.64, -6.433], [-4.781, 0.64, -6.432], [-1.599, 2.597, -6.441], [-7.97, 2.597, -6.441], [-4.779, 2.598, -6.44], [-4.782, -0.001, -4.59], [-4.782, 3.237, -4.602], [-1.594, -0.001, -4.59], [-1.596, 3.237, -4.602], [-7.971, -0.001, -4.592], [-7.971, 3.237, -4.602], [-6.377, 2.599, -3.682], [-6.377, 0.642, -3.682], [-3.188, 2.599, -3.682], [-3.188, 0.642, -3.682], [0.0, 2.599, -3.682], [0.0, 0.642, -3.682], [-3.188, 0.002, -1.841], [-3.188, 3.239, -1.841], [0.0, 0.002, -1.841], [0.0, 3.239, -1.841], [-6.377, 0.002, -1.841], [-6.377, 3.239, -1.841], [-4.783, 2.599, -0.92], [-4.783, 0.642, -0.92], [-1.594, 2.599, -0.92], [-1.594, 0.642, -0.92], [-7.971, 2.599, -0.92], [-7.971, 0.642, -0.92], [-1.594, 0.002, 0.92], [-1.594, 3.239, 0.92], [-7.971, 0.002, 0.92], [-7.971, 3.239, 0.92], [-4.783, 0.002, 0.92], [-4.783, 3.239, 0.92], [-3.188, 2.599, 1.841], [-3.188, 0.642, 1.841], [0.0, 2.599, 1.841], [0.0, 0.642, 1.841], [-6.377, 2.599, 1.841], [-6.377, 0.642, 1.841], [0.0, 0.002, 3.682], [0.0, 3.239, 3.682], [-6.377, 0.002, 3.682], [-6.377, 3.239, 3.682], [-3.188, 0.002, 3.682], [-3.188, 3.239, 3.682], [-1.594, 2.598, 4.592], [-1.596, 0.642, 4.601], [-7.97, 2.598, 4.591], [-7.97, 0.642, 4.601], [-4.782, 2.598, 4.59], [-4.784, 0.642, 4.601], [-7.966, 5.201, 6.44], [-4.785, 5.201, 6.441], [-1.596, 5.201, 6.441], [-4.784, 3.244, 6.431], [-7.966, 3.243, 6.433], [-1.595, 3.242, 6.437], [-9.562, 0.643, 7.349], [-9.56, 2.594, 7.326], [-3.193, 2.594, 7.33], [-6.373, 2.595, 7.33], [-3.196, 0.643, 7.362], [-6.374, 0.642, 7.375], [-9.556, 3.261, 9.18], [-6.371, 3.262, 9.182], [-3.199, 3.261, 9.184], [-9.56, 5.208, 9.205], [-3.196, 5.208, 9.22], [-6.374, 5.208, 9.237], [-1.595, 2.582, 10.025], [-1.591, 0.669, 10.054], [-7.957, 2.588, 10.057], [-4.791, 2.592, 10.078], [-7.976, 0.668, 10.108], [-4.781, 0.668, 10.153], [-1.474, 0.63, 12.033], [-8.594, 0.621, 12.039], [-3.891, 0.623, 12.049], [-6.23, 0.636, 12.068], [-6.267, 3.246, 12.178], [-3.846, 3.258, 12.263], [-8.67, 3.266, 12.296], [-1.473, 3.279, 12.35], [-7.444, 1.913, 13.953], [-5.061, 1.924, 13.953], [-7.44, 4.593, 13.962], [-5.064, 4.578, 13.96], [-0.273, 1.888, 13.973], [-2.672, 1.891, 13.97], [-0.27, 4.636, 13.984], [-2.676, 4.628, 13.983], [-6.254, 3.254, 15.768], [-3.864, 3.257, 15.766], [-1.472, 3.261, 15.757], [-8.643, 3.259, 15.759], [-6.251, 0.66, 15.807], [-3.871, 0.662, 15.82], [-1.472, 0.666, 15.836], [-8.636, 0.664, 15.824], [-5.059, 1.97, 17.612], [-2.668, 1.974, 17.608], [-0.274, 1.975, 17.606], [-7.448, 1.971, 17.609], [-5.059, 4.547, 17.617], [-2.668, 4.546, 17.613], [-0.274, 4.545, 17.61], [-7.447, 4.547, 17.614], [-3.86, 0.674, 19.422], [-1.469, 0.67, 19.417], [-8.646, 0.671, 19.419], [-6.255, 0.676, 19.423], [-3.86, 3.248, 19.435], [-1.469, 3.25, 19.431], [-8.645, 3.251, 19.432], [-6.254, 3.25, 19.435], [-2.656, 4.562, 21.218], [-0.275, 4.56, 21.232], [-7.457, 4.567, 21.215], [-5.056, 4.567, 21.202], [-2.665, 1.954, 21.274], [-0.275, 1.953, 21.268], [-7.45, 1.96, 21.275], [-5.057, 1.96, 21.28]]}, "structure_relaxed_in_r2scan": {"lattice_angstrom": [[0.0, 5.194, 0.0], [-9.565, 0.0, 0.0], [2.967, 1.28, 37.03]], "species": ["Cu", "Cu", "Cu", "Cu", "Cu", "Cu", "Cu", "Cu", "Cu", "Cu", "Cu", "Cu", "Cu", "Cu", "Cu", "Cu", "N", "N", "Ga", "Ga", "N", "Ga", "Ga", "Ga", "Ga", "N", "N", "N", "N", "Ga", "Ga", "N", "Ga", "N", "N", "N", "N", "Ga", "Ga", "Ga", "Ga", "N", "Ga", "N", "Ga", "N", "Ga", "N", "Ga", "N", "Ga", "N", "Ga", "N", "Ga", "N", "Ga", "N", "Ga", "N", "Ga", "N", "Ga", "N", "Ga", "N", "Ga", "N", "Ga", "N", "Ga", "N", "Ga", "N", "Ga", "N", "Ga", "N", "Ga", "N", "Ga", "N", "Ga", "N", "Ga", "N", "Ga", "N", "Ga", "Ga", "Ga", "N", "N", "N", "N", "Ga", "Ga", "Ga", "N", "N", "N", "N", "N", "Ga", "Ga", "Ga", "Ga", "N", "Ga", "Ga", "N", "N", "Cu", "Cu", "Cu", "Cu", "Cu", "Cu", "Cu", "Cu", "Cu", "Cu", "Cu", "Cu", "Cu", "Cu", "Cu", "Cu", "Cu", "Cu", "Cu", "Cu", "Cu", "Cu", "Cu", "Cu", "Cu", "Cu", "Cu", "Cu", "Cu", "Cu", "Cu", "Cu", "Cu", "Cu", "Cu", "Cu", "Cu", "Cu", "Cu", "Cu", "Cu", "Cu", "Cu", "Cu", "Cu", "Cu", "Cu", "Cu"], "cartesian_positions_angstrom": [[-6.816, 2.032, -13.975], [-9.23, 2.041, -13.975], [-9.224, 4.493, -13.956], [-4.429, 1.968, -13.973], [-2.059, 1.981, -13.974], [-6.826, 4.489, -13.96], [-2.052, 4.504, -13.969], [-4.434, 4.498, -13.973], [-8.025, 0.706, -12.34], [-0.842, 0.67, -12.299], [-5.643, 0.646, -12.289], [-3.24, 0.605, -12.197], [-3.252, 3.201, -12.093], [-0.909, 3.223, -12.023], [-5.582, 3.201, -12.029], [-8.02, 3.26, -12.018], [-4.784, 3.261, -10.128], [-1.589, 3.262, -10.104], [-4.772, 5.187, -10.099], [-1.608, 5.186, -10.09], [-7.972, 3.262, -10.034], [-7.971, 5.174, -10.037], [-3.189, 2.604, -9.234], [-6.369, 2.602, -9.213], [-0.005, 2.602, -9.206], [-6.365, 0.657, -9.178], [-3.191, 0.66, -9.179], [-0.011, 0.657, -9.176], [-3.19, 3.235, -7.372], [-3.19, 5.184, -7.337], [-6.371, 5.184, -7.335], [-6.37, 3.235, -7.352], [-0.005, 5.184, -7.334], [-0.005, 3.236, -7.346], [-7.97, 0.64, -6.437], [-1.598, 0.64, -6.432], [-4.78, 0.64, -6.432], [-1.599, 2.597, -6.441], [-7.97, 2.597, -6.442], [-4.779, 2.597, -6.441], [-4.782, -0.002, -4.591], [-4.781, 3.238, -4.6], [-1.595, -0.002, -4.592], [-1.596, 3.238, -4.6], [-7.971, -0.001, -4.594], [-7.971, 3.238, -4.6], [-6.377, 2.599, -3.682], [-6.377, 0.642, -3.682], [-3.188, 2.599, -3.682], [-3.188, 0.642, -3.682], [0.0, 2.599, -3.682], [0.0, 0.642, -3.682], [-3.188, 0.002, -1.841], [-3.188, 3.239, -1.841], [0.0, 0.002, -1.841], [0.0, 3.239, -1.841], [-6.377, 0.002, -1.841], [-6.377, 3.239, -1.841], [-4.783, 2.599, -0.92], [-4.783, 0.642, -0.92], [-1.594, 2.599, -0.92], [-1.594, 0.642, -0.92], [-7.971, 2.599, -0.92], [-7.971, 0.642, -0.92], [-1.594, 0.002, 0.92], [-1.594, 3.239, 0.92], [-7.971, 0.002, 0.92], [-7.971, 3.239, 0.92], [-4.783, 0.002, 0.92], [-4.783, 3.239, 0.92], [-3.188, 2.599, 1.841], [-3.188, 0.642, 1.841], [0.0, 2.599, 1.841], [0.0, 0.642, 1.841], [-6.377, 2.599, 1.841], [-6.377, 0.642, 1.841], [0.0, 0.002, 3.682], [0.0, 3.239, 3.682], [-6.377, 0.002, 3.682], [-6.377, 3.239, 3.682], [-3.188, 0.002, 3.682], [-3.188, 3.239, 3.682], [-1.595, 2.598, 4.595], [-1.596, 0.643, 4.599], [-7.97, 2.598, 4.592], [-7.969, 0.643, 4.599], [-4.783, 2.598, 4.592], [-4.784, 0.643, 4.6], [-7.967, 5.203, 6.441], [-4.786, 5.202, 6.441], [-1.598, 5.203, 6.442], [-4.786, 3.246, 6.43], [-7.967, 3.246, 6.432], [-1.597, 3.246, 6.436], [-9.562, 0.651, 7.342], [-9.562, 2.599, 7.332], [-3.196, 2.599, 7.337], [-6.375, 2.598, 7.337], [-3.197, 0.649, 7.356], [-6.374, 0.649, 7.37], [-9.556, 3.274, 9.172], [-6.371, 3.274, 9.178], [-3.203, 3.272, 9.178], [-9.563, 5.219, 9.203], [-3.2, 5.218, 9.22], [-6.375, 5.219, 9.234], [-1.596, 2.6, 10.035], [-1.594, 0.69, 10.035], [-7.958, 2.609, 10.08], [-4.793, 2.612, 10.109], [-7.979, 0.689, 10.088], [-4.785, 0.683, 10.147], [-1.475, 0.647, 12.015], [-8.577, 0.62, 12.019], [-3.9, 0.614, 12.036], [-6.225, 0.61, 12.083], [-6.258, 3.226, 12.203], [-3.85, 3.258, 12.282], [-8.653, 3.269, 12.31], [-1.468, 3.291, 12.345], [-7.439, 1.9, 13.963], [-5.058, 1.907, 13.965], [-7.433, 4.582, 13.976], [-5.061, 4.568, 13.981], [-0.268, 1.888, 13.961], [-2.67, 1.891, 13.962], [-0.264, 4.637, 13.974], [-2.674, 4.625, 13.978], [-6.252, 3.239, 15.782], [-3.858, 3.244, 15.769], [-1.468, 3.252, 15.745], [-8.643, 3.247, 15.754], [-6.25, 0.652, 15.813], [-3.864, 0.656, 15.821], [-1.469, 0.66, 15.829], [-8.638, 0.655, 15.823], [-5.056, 1.955, 17.615], [-2.664, 1.962, 17.607], [-0.272, 1.964, 17.602], [-7.448, 1.956, 17.612], [-5.057, 4.538, 17.618], [-2.668, 4.534, 17.607], [-0.273, 4.531, 17.603], [-7.444, 4.536, 17.612], [-3.858, 0.658, 19.419], [-1.468, 0.648, 19.406], [-8.647, 0.649, 19.411], [-6.254, 0.66, 19.422], [-3.862, 3.236, 19.431], [-1.47, 3.235, 19.423], [-8.641, 3.236, 19.424], [-6.252, 3.237, 19.436], [-2.661, 4.538, 21.211], [-0.274, 4.528, 21.219], [-7.453, 4.547, 21.213], [-5.057, 4.553, 21.208], [-2.668, 1.934, 21.263], [-0.274, 1.928, 21.246], [-7.447, 1.94, 21.27], [-5.058, 1.949, 21.283]]}}], "run_times": ["structure search with the learned potential PET-MAD, 4 runs (160 to 212 atoms): 865 to 1,487 s each on 16 vCPUs (AMD EPYC).", "r²SCAN relaxation in our DFT code, 3 runs (160 to 212 atoms): 444 to 1,076 s each on 16 vCPUs (AMD EPYC).", "r²SCAN single point in our DFT code (212 atoms): 2,737 s on 16 vCPUs (AMD EPYC).", "r²SCAN single point in our DFT code, 2 runs (160 to 208 atoms): 424 to 443 s each on 16 vCPUs (AMD EPYC)."]}